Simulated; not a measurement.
{"material": "amorphous SiO₂/largely crystalline HfO₂ with an oxide layer of 50% Tb and 50% Zr", "family": "dipole layers between amorphous silica and largely crystalline hafnia", "design": {"dopant": "Zr", "codopant": "Tb", "share": 50}, "added_cations_1e14_per_cm2": {"Tb": 3.63, "Zr": 3.63}, "method": "Learned potentials made this structure. NEP89 quenched the two films, and PET-MAD relaxed them, and then, with every mass set to 25 u, melted the middle of the stack at 5000 K, held it at 3200 K for 4.5 ps, cooled it to 1400 K in 9 ps and then to 100 K, and relaxed it. r²SCAN in our DFT code at 500 eV (PAW, Γ point, dipole correction) then relaxed it for up to 12 steps, towards 0.12 eV/Å. Atoms tagged 0 stayed where the potentials put them, and those tagged 2 moved as one body. The undoped stacks' and crystalline oxides' values were calculated beforehand in our DFT code, with the same PAW files. A threshold shift is the vacuum step of a blank, which is the same stack with a layer of HfO₂, less this stack's. The learned potential is poor for open 4f shells, so it melted Y in place of Tb, and only the DFT relaxation tells the two apart. There Tb is trivalent, with its 4f electrons held in the core, so their levels are left out of the gap.", "check_against_measurements": "This method missed its check: for six elements, differences between mean shifts were 0.32 V off, where 0.25 was allowed and predicting no change gives 0.44. That supports a large change's direction, and not its size. The other quantities are unchecked. No measured shift was compared for Tb. No measured shift was compared for Zr.", "limits": "There is no silicon channel, gate metal or fixed charge, and the layer was put at the interface by hand. The potentials have no explicit long-range electrostatics. PET-MAD's energies favour large dipoles more than r²SCAN's do, so it probably exaggerates differences between layers. The slab's free faces can set its gap. The melt's height is fixed by an assumed volume for each oxide, which the added thickness mostly repeats.", "note": "This is one small glass. Its step scatters from glass to glass by 0.6 to 1.2 V, depending on the layer, so only the mean of many is a prediction. A state's shares are as our DFT code divides it among the atoms, and another division would give other shares.", "caution": "Some of these results are doubtful; see the notes after them.", "zero_of_the_shifts": "The blank only adds HfO₂ to HfO₂, which should shift nothing, yet its vacuum step lies 0.26 ± 0.05 V from that of the stack with no layer, for an unknown cause. So the zero of these shifts is unsure by about that much, and those from the blank were mostly more negative than the measured ones.", "threshold_shift_of_all_cells_V": {"mean": -0.348, "standard_error": 0.06, "cells": 125, "mean_from_the_stack_with_no_layer": -0.085}, "r2SCAN": {"vacuum_step_hafnia_less_silica_eV": -1.514, "slab_gap_eV": 2.747, "highest_filled_state_shares": {"O": 0.93, "Si": 0.07, "Hf": 0.0, "Zr": 0.0, "Tb": 0.0}, "lowest_empty_state_shares": {"O": 0.29, "Si": 0.01, "Hf": 0.05, "Zr": 0.64, "Tb": 0.01}, "threshold_shift_V": 0.097, "largest_force_left_eV_per_angstrom": 0.101, "dopants": {"Tb": {"effective_coordination_number": 6.27, "oxygen_bond_angstrom": 2.358, "share_of_its_oxygens_on_Si": 0.61, "share_of_its_oxygens_on_Hf": 0.35}, "Zr": {"effective_coordination_number": 4.86, "oxygen_bond_angstrom": 2.073, "share_of_its_oxygens_on_Si": 0.41, "share_of_its_oxygens_on_Hf": 0.47}}, "Si_O_Si_bridges": 40, "oxygens_on_one_Si": 15, "O_O_bonds": 0}, "structure_from_the_learned_potentials": {"cell_angstrom": [10.5, 10.5, 29.0], "elements": "O O O O O O Si O O O O O Si Si O O Si O O Si O O Si Si O O O Si O Si Si O O O O O Si O O O Si O O Si Si Si O Si Si Si Si Si O O Si Si O O O O O Si O O Si O O O O O O O Hf O Hf Hf O Hf Hf Hf O Hf O O O O O O O Hf Hf O Hf Hf O O O O Hf O O O Hf O O O O Hf O O O O O Hf O O O Hf Hf Hf O Hf O O O Hf Hf O O O O O O O O O O Hf Hf O O O Hf O O Zr Tb Zr O O O Zr Tb O O Tb O O O O O Tb O Zr O O", "tags": "1101110100001111010000111111010101100110101000101111100111111001100000012111212122221221212121112122112121121112211121111222212211221222212111221111111111111111111111", "positions_angstrom": [[4.806, 1.67, 13.955], [5.292, 1.838, 9.962], [5.738, 10.232, 6.346], [2.158, 6.512, 13.814], [2.085, 2.155, 9.626], [5.691, 9.636, 10.012], [6.43, 6.566, 7.574], [1.549, 9.226, 11.343], [1.25, 0.537, 7.459], [0.655, 1.933, 5.338], [3.642, 8.702, 6.784], [6.142, 5.999, 9.096], [5.771, 4.927, 14.811], [3.81, 6.994, 10.688], [10.061, 1.301, 9.181], [6.97, 9.814, 14.54], [0.728, 7.141, 7.975], [3.42, 0.414, 10.945], [9.621, 7.134, 5.428], [8.644, 1.46, 8.313], [10.139, 5.967, 7.732], [3.02, 0.403, 5.666], [1.443, 6.087, 12.397], [9.965, 4.12, 13.55], [7.243, 1.558, 11.904], [9.458, 10.377, 13.698], [8.994, 0.832, 16.262], [0.29, 8.309, 10.893], [0.461, 9.756, 5.233], [8.376, 9.221, 14.06], [0.999, 1.764, 8.495], [2.476, 6.15, 11.148], [2.16, 6.698, 7.323], [0.766, 7.506, 9.545], [4.973, 6.045, 11.263], [4.944, 6.432, 6.86], [1.363, 0.512, 5.842], [7.842, 2.318, 9.425], [8.17, 7.979, 13.065], [7.773, 0.113, 8.087], [4.771, 0.327, 9.688], [8.379, 9.39, 5.916], [0.227, 7.134, 12.058], [7.14, 9.61, 6.974], [4.124, 10.233, 6.723], [3.674, 7.267, 7.495], [3.236, 2.826, 12.132], [10.28, 2.947, 6.323], [2.988, 9.567, 11.916], [7.833, 6.409, 13.002], [2.389, 1.801, 11.197], [6.683, 2.345, 10.597], [7.587, 6.056, 11.464], [0.056, 8.493, 7.379], [9.87, 8.713, 5.927], [3.83, 2.942, 13.659], [6.739, 3.688, 15.055], [1.032, 1.41, 11.889], [5.091, 5.814, 16.068], [6.557, 6.21, 14.041], [6.428, 3.912, 10.863], [9.252, 5.818, 6.376], [8.962, 2.128, 6.861], [3.923, 8.312, 11.62], [6.319, 5.484, 10.613], [9.746, 4.379, 5.732], [3.961, 7.389, 9.09], [6.796, 8.162, 7.637], [7.65, 5.815, 6.782], [4.055, 0.388, 8.217], [0.745, 3.134, 7.639], [3.035, 10.039, 13.432], [5.158, 6.666, 22.237], [1.278, 8.29, 15.74], [5.176, 0.51, 18.34], [8.579, 5.674, 18.391], [5.158, 2.782, 23.71], [6.864, 8.365, 19.641], [3.408, 4.078, 23.34], [1.836, 0.494, 18.338], [1.658, 2.783, 23.712], [6.909, 9.329, 23.338], [10.408, 0.299, 21.952], [6.908, 2.828, 21.756], [5.189, 9.495, 19.847], [5.161, 8.034, 23.708], [5.158, 10.475, 23.762], [1.706, 5.604, 16.386], [3.406, 2.828, 21.755], [1.618, 5.753, 18.541], [3.408, 9.329, 23.338], [8.652, 9.442, 19.697], [6.906, 4.078, 23.34], [10.443, 3.096, 19.598], [3.472, 9.762, 18.023], [8.664, 4.137, 19.855], [3.408, 0.3, 21.948], [6.91, 1.745, 18.242], [8.656, 6.665, 22.238], [10.412, 8.079, 21.751], [3.324, 7.028, 17.99], [8.961, 1.599, 19.861], [10.408, 9.326, 23.339], [1.656, 9.492, 19.775], [3.409, 5.551, 21.951], [10.464, 7.102, 18.106], [1.647, 1.671, 20.085], [1.658, 6.664, 22.236], [9.058, 5.545, 13.677], [6.83, 4.596, 18.172], [8.313, 6.281, 16.496], [8.659, 8.034, 23.709], [8.658, 10.475, 23.767], [6.843, 3.161, 19.652], [1.621, 4.268, 19.967], [1.867, 0.474, 16.087], [10.409, 2.826, 21.758], [8.489, 0.43, 18.202], [10.417, 8.43, 19.615], [3.361, 3.086, 19.672], [10.468, 9.967, 17.879], [5.159, 1.415, 22.237], [3.409, 8.078, 21.753], [1.658, 5.224, 23.763], [5.158, 5.224, 23.764], [5.038, 5.636, 18.332], [1.658, 1.415, 22.239], [8.66, 2.784, 23.713], [6.514, 7.13, 18.102], [5.142, 1.724, 20.107], [8.654, 5.224, 23.766], [6.907, 5.551, 21.95], [1.684, 7.013, 20.115], [6.912, 8.079, 21.752], [1.658, 8.033, 23.707], [6.911, 0.303, 21.95], [1.659, 10.474, 23.765], [3.442, 8.372, 19.605], [10.407, 4.078, 23.342], [5.055, 4.236, 19.839], [5.026, 6.904, 20.066], [8.571, 6.93, 20.02], [8.66, 1.416, 22.241], [10.406, 5.551, 21.952], [3.215, 4.407, 18.016], [0.028, 10.131, 15.751], [7.131, 1.715, 14.28], [1.51, 3.516, 16.314], [9.568, 9.318, 10.85], [5.255, 0.7, 16.334], [0.73, 2.26, 17.769], [3.783, 0.092, 15.241], [10.21, 6.54, 15.647], [4.368, 8.577, 15.514], [3.469, 1.775, 18.15], [6.605, 7.908, 16.061], [9.167, 2.805, 13.183], [9.081, 8.548, 15.408], [6.903, 9.643, 17.872], [2.69, 2.874, 14.86], [0.01, 4.075, 15.115], [9.506, 0.859, 11.613], [10.383, 4.604, 18.041], [2.907, 7.181, 15.581], [4.554, 4.392, 13.846], [0.72, 4.62, 12.608]]}, "structure_after_r2SCAN": {"cell_angstrom": [10.5, 10.5, 29.0], "elements": "O O O O O O Si O O O O O Si Si O O Si O O Si O O Si Si O O O Si O Si Si O O O O O Si O O O Si O O Si Si Si O Si Si Si Si Si O O Si Si O O O O O Si O O Si O O O O O O O Hf O Hf Hf O Hf Hf Hf O Hf O O O O O O O Hf Hf O Hf Hf O O O O Hf O O O Hf O O O O Hf O O O O O Hf O O O Hf Hf Hf O Hf O O O Hf Hf O O O O O O O O O O Hf Hf O O O Hf O O Zr Tb Zr O O O Zr Tb O O Tb O O O O O Tb O Zr O O", "tags": "1101110100001111010000111111010101100110101000101111100111111001100000012111212122221221212121112122112121121112211121111222212211221222212111221111111111111111111111", "positions_angstrom": [[4.814, 1.711, 13.658], [5.348, 1.84, 9.895], [5.738, 10.232, 6.346], [2.24, 6.492, 13.624], [2.124, 2.179, 9.549], [5.678, 9.621, 10.016], [6.43, 6.566, 7.574], [1.529, 9.356, 11.104], [1.25, 0.537, 7.459], [0.655, 1.933, 5.338], [3.642, 8.702, 6.784], [6.142, 5.999, 9.096], [5.804, 5.008, 14.59], [3.843, 7.013, 10.668], [10.069, 1.292, 9.163], [7.079, 9.87, 14.198], [0.728, 7.141, 7.975], [3.459, 0.467, 10.896], [9.621, 7.134, 5.428], [8.644, 1.46, 8.313], [10.139, 5.967, 7.732], [3.02, 0.403, 5.666], [1.493, 6.087, 12.232], [10.046, 4.101, 13.355], [7.263, 1.575, 11.862], [9.671, 10.319, 13.463], [9.008, 0.966, 15.895], [0.269, 8.364, 10.823], [0.461, 9.756, 5.233], [8.506, 9.26, 13.842], [0.999, 1.764, 8.495], [2.521, 6.107, 10.992], [2.16, 6.698, 7.323], [0.735, 7.479, 9.537], [5.038, 6.129, 11.282], [4.944, 6.432, 6.86], [1.363, 0.512, 5.842], [7.887, 2.354, 9.427], [8.351, 7.927, 12.97], [7.773, 0.113, 8.087], [4.81, 0.323, 9.666], [8.379, 9.39, 5.916], [0.326, 7.224, 12.03], [7.14, 9.61, 6.974], [4.124, 10.233, 6.723], [3.674, 7.267, 7.495], [3.288, 2.962, 11.906], [10.28, 2.947, 6.323], [2.933, 9.622, 11.798], [7.922, 6.395, 12.828], [2.424, 1.857, 11.11], [6.699, 2.368, 10.579], [7.674, 6.073, 11.29], [0.056, 8.493, 7.379], [9.87, 8.713, 5.927], [3.901, 3.031, 13.413], [6.725, 3.77, 14.939], [1.081, 1.505, 11.837], [5.093, 5.953, 15.777], [6.612, 6.252, 13.809], [6.4, 3.922, 10.886], [9.252, 5.818, 6.376], [8.962, 2.128, 6.861], [3.838, 8.324, 11.621], [6.329, 5.492, 10.591], [9.746, 4.379, 5.732], [3.961, 7.389, 9.09], [6.796, 8.162, 7.637], [7.65, 5.815, 6.782], [4.055, 0.388, 8.217], [0.745, 3.134, 7.639], [2.893, 10.106, 13.312], [5.195, 6.865, 21.851], [1.34, 8.444, 15.408], [5.247, 0.687, 17.974], [8.61, 5.85, 18.029], [5.195, 2.981, 23.324], [6.924, 8.554, 19.266], [3.445, 4.277, 22.954], [1.881, 0.672, 17.993], [1.695, 2.982, 23.327], [6.946, 9.528, 22.952], [10.445, 0.498, 21.566], [6.945, 3.028, 21.37], [5.237, 9.684, 19.474], [5.198, 8.233, 23.322], [5.195, 10.674, 23.376], [1.748, 5.771, 16.097], [3.443, 3.026, 21.369], [1.632, 5.938, 18.208], [3.445, 9.528, 22.952], [8.697, 9.636, 19.346], [6.943, 4.277, 22.954], [10.474, 3.29, 19.24], [3.539, 9.952, 17.623], [8.689, 4.327, 19.495], [3.445, 0.5, 21.562], [6.968, 1.928, 17.866], [8.693, 6.864, 21.852], [10.449, 8.278, 21.366], [3.358, 7.211, 17.627], [8.993, 1.794, 19.499], [10.446, 9.525, 22.953], [1.724, 9.677, 19.412], [3.446, 5.75, 21.565], [10.492, 7.281, 17.744], [1.71, 1.856, 19.722], [1.695, 6.864, 21.85], [9.104, 5.486, 13.471], [6.853, 4.772, 17.823], [8.359, 6.361, 16.131], [8.696, 8.232, 23.323], [8.695, 10.674, 23.381], [6.886, 3.342, 19.272], [1.664, 4.453, 19.618], [1.905, 0.651, 15.814], [10.446, 3.025, 21.372], [8.539, 0.604, 17.834], [10.462, 8.63, 19.231], [3.403, 3.256, 19.294], [10.52, 10.15, 17.565], [5.196, 1.614, 21.852], [3.446, 8.277, 21.367], [1.695, 5.423, 23.377], [5.195, 5.424, 23.379], [5.079, 5.813, 17.996], [1.695, 1.614, 21.854], [8.696, 2.983, 23.327], [6.586, 7.286, 17.756], [5.178, 1.909, 19.718], [8.692, 5.423, 23.38], [6.944, 5.75, 21.564], [1.726, 7.22, 19.746], [6.949, 8.278, 21.366], [1.695, 8.232, 23.321], [6.948, 0.502, 21.564], [1.696, 10.673, 23.38], [3.494, 8.566, 19.225], [10.444, 4.278, 22.956], [5.082, 4.416, 19.484], [5.058, 7.097, 19.693], [8.612, 7.129, 19.651], [8.697, 1.615, 21.855], [10.443, 5.75, 21.566], [3.237, 4.57, 17.659], [0.124, 10.261, 15.421], [7.119, 1.741, 14.227], [1.662, 3.659, 16.07], [9.514, 9.325, 10.786], [5.415, 0.858, 15.96], [0.761, 2.429, 17.456], [3.825, 0.232, 14.993], [10.286, 6.655, 15.288], [4.446, 8.726, 15.209], [3.524, 1.96, 17.742], [6.662, 8.023, 15.688], [9.246, 2.781, 13.037], [9.122, 8.692, 15.273], [6.956, 9.82, 17.524], [2.788, 2.958, 14.618], [0.142, 4.138, 14.88], [9.526, 0.933, 11.493], [10.421, 4.787, 17.717], [2.978, 7.334, 15.305], [4.632, 4.466, 13.591], [0.748, 4.63, 12.365]]}, "notes_on_the_results": {"known_limit": "Where our DFT code holds a lanthanide's 4f shell in the core, it uses pslibrary's PAW files with an added f projector. That projector was set by agreement with VASP, so a repeat in VASP isn't wholly independent. "}, "run_times": ["melt and quench of 2 cells with the learned potential PET-MAD, 64 runs (166 atoms): 2,493 to 5,575 s each on 4 vCPUs (AMD EPYC, Intel Xeon).", "r²SCAN relaxation in our DFT code, 127 runs (166 atoms): 112 to 939 s each on 16 vCPUs (AMD EPYC, Intel Xeon).", "HSE06 single point in our DFT code, 4 runs (166 atoms): 434 to 899 s each on 16 vCPUs (AMD EPYC, Intel Xeon)."]}